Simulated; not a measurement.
{"formula": "Rh2NbIn", "space_group": "Fm-3m", "property": "Bader charges", "method": {"name": "r²SCAN, with Bader's analysis of the density", "program": "our DFT code", "known_error": "In our tests on over 100 crystals, our DFT code's and VASP's mean charges of an element differed by 0.01 e in the median, and by about 0.3 e at most, in perchlorates, where our DFT code's match a calculation with all the electrons."}, "notes": ["A Bader charge is not an oxidation state: in a salt it's usually smaller, and in an alloy it also counts how the atoms share the space.", "Our own script averages the atoms' charges, and gives any maximum of the density on a bond between two like atoms of a non-metal or metalloid to those atoms.", "Electrons between the atoms, as in an electride, count as an atom's unless the density has a maximum there."], "caution": "The crystal's structure or ground state is in some doubt; see the notes after the results.", "structure": {"cell": {"a": 6.384}, "sites": [["Rh", "8c", 0.25, 0.25, 0.25], ["Nb", "4a", 0, 0, 0], ["In", "4b", 0.5, 0.5, 0.5]], "relaxed_in": "r²SCAN", "starting_structure": "a calculated one from the Alexandria database"}, "values": {"mean_charges_e": {"Rh": -0.91, "Nb": 1.35, "In": 0.47}, "mean_basin_volumes_Å3": {"Rh": 18.1, "Nb": 13.5, "In": 15.2}}, "ground_state": {"method": "r²SCAN", "program": "our DFT code", "energy_above_hull_meV_per_atom": 80, "magnetic_order": "ferromagnetic"}, "notes_on_the_results": {"notes": ["The remaining notes are on the crystal's structure and ground state.", "The crystal lies 80 meV per atom above another structure of this formula, one from OQMD in space group I4/mmm.", "DFT often gives a metal weak moments that the real one lacks, so this one's may not be real.", "The ground state leaves out spin–orbit coupling, which is strong on Rh, and can change or remove the moments, and with them the order and any gap."]}, "run_times": {"this_property": ["Our DFT code, r²SCAN single point with Bader charges (4 atoms, 15×15×15 k-mesh, spin-polarised): 26 s on 4 vCPUs (AMD EPYC)."]}}